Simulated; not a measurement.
{"formula": "TiNi3", "space_group": "P6_3/mmc", "property": "the elastic constants, and the bulk, shear and Young's moduli, in a hybrid", "method": {"name": "small strains in a hybrid, starting from the crystal as relaxed in r²SCANh", "program": "dft", "run_in": "r²SCANh", "as_run": ["The DFT code strained the relaxed crystal in r²SCANh. Its stresses are corrected for a coarse k-mesh by runs of r²SCAN. r²SCAN has next to no gap there, so that correction is rough. With unscreened exchange a metal's shear constants may be further off."], "in_general": "The crystal is strained slightly along each independent direction, in the hybrid that relaxed it and its own magnetic order. Each cell's atoms are relaxed on a coarse k-mesh, and r²SCAN's change of stress on a fine one corrects for that, except in a magnetic or correlated insulator, or where a strain nearly closes r²SCAN's gap. The moduli are Hill's means at 0 K. The DFT code relaxes the crystal and each strained cell's atoms, and gives the stresses. Our own scripts combine them and fit the constants.", "caveats": ["Those differ slightly, which adds to the error of any difference between the runs, and can by itself fail a check."]}, "caution": "Some of these results are doubtful; see the notes after them.", "values": {"bulk_modulus_in_GPa": 221, "shear_modulus_in_GPa": 113, "Young's_modulus_in_GPa": 289}, "structure": {"cell": {"a": 5.03, "c": 8.219}, "sites": [["Ti", "2a", 0, 0, 0], ["Ti", "2c", "1/3", "2/3", 0.25], ["Ni", "6g", 0.5, 0, 0], ["Ni", "6h", 0.8281, 0.6562, 0.25]], "relaxed_in": "r²SCANh", "starting_structure": "a measured one from the Crystallography Open Database"}, "notes_on_the_results": {"notes": ["The DFT code strained the relaxed crystal in r²SCANh. Its stresses are corrected for a coarse k-mesh by runs of r²SCAN. r²SCAN has next to no gap there, so that correction is rough. With unscreened exchange a metal's shear constants may be further off.", "Elastic constants in GPa (atoms relaxed under strains of about 2%, x along a and y in the plane of a and b): C₁₁ = 386, C₁₂ = 151, C₁₃ = 127, C₃₃ = 412, C₄₄ = 95.9.", "A polycrystal, by Hill's mean: bulk modulus 221 GPa, shear modulus 113 GPa, Young's modulus 289 GPa, Poisson's ratio 0.28.", "With 48 k-points on the coarse mesh in place of 32, the bulk and shear moduli are 221 and 113 GPa, and single strains' stiffnesses move by up to 1%.", "Held at the hybrid's lattice and not its own, and with its atoms relaxed, r²SCAN gives a bulk modulus of 225 GPa and a shear modulus of 111 GPa."], "on_the_method": {"caveats": ["With 48 k-points on the coarse mesh in place of 32, the bulk and shear moduli are 221 and 113 GPa, and single strains' stiffnesses move by up to 1%."]}}, "run_times": {"this_calculation": ["r²SCAN relaxation in a fixed cell for the elastic constants, 5 runs (16 atoms, 1,008 k-points): from 28 s (3 steps) to 6.8 min (5 steps) on 16 vCPUs, summing to 13 min.", "r²SCANh relaxation in a fixed cell for the elastic constants, 4 runs (16 atoms, 32 k-points): from 38 s (1 step) to 4.1 min (3 steps) on 16 vCPUs (AMD EPYC), summing to 8.8 min.", "r²SCAN single point for the elastic constants, 8 runs (16 atoms): from 11 s to 26 s (both of those: 48 k-points) on 4 vCPUs (Intel Xeon), summing to 2.8 min.", "r²SCAN single point for the elastic constants, 4 runs (16 atoms, 1,008 k-points): 13 to 44 s each on 16 vCPUs (AMD EPYC), summing to 2.0 min.", "r²SCANh single point for the elastic constants, 4 runs (16 atoms, 48 k-points): 36 to 81 s each on 16 vCPUs (AMD EPYC), summing to 3.7 min.", "Together these used 7.4 vCPU-hours."]}}